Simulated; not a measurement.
{"formula": "Lu3RuO7", "space_group": "Amm2", "property": "lattice thermal conductivity", "of": {"temperature_K": 600}, "method": {"name": "the phonons' Boltzmann equation with three-phonon, four-phonon and isotope scattering but none by spins, and wave-like tunnelling between branches, on forces from r²SCAN", "program": "The DFT code, phono3py 4.13 and FourPhonon 1.3, with our own scripts for the force constants", "known_error": "In our test of r²SCAN near 300 K on 7 crystals with such strongly damped phonons, it was typically a factor of 1.4 from the measured value, and mostly too low. None of those was a metal or a magnet, or held hydrogen."}, "notes": ["The crystal is taken as perfectly ordered, and any mixing of its elements on one kind of site, as in a solid solution, would usually lower the conductivity, and greatly if their masses differ widely.", "The conductivity is a mean over directions, for the perfect lattice as it is at 0 K, whether or not that survives to this temperature.", "The force constants were fitted to the forces in 36 randomly displaced supercells, with Born charges found by perturbation theory with PBEsol+U, on the crystal as relaxed in that, with a U of 3.5 eV on Ru.", "The strongest bonds set the cubic forces' share, which says little of a loosely held atom.", "The carriers' medians are weighted by the heat that each mode carries, and that of the free path needn't be the product of the other two. These medians follow whichever modes still carry the heat, so more scattering can raise them.", "Branches are counted from the lowest at each wavevector.", "The phonons' mesh has 250 wavevectors, and a listed mode's share of the heat is that of all its equivalent wavevectors together. The modes nearest Γ also stand for the longer waves that the mesh misses, so their shares, and those of the lowest frequencies, depend on the mesh.", "Tunnelling between branches is in the conductivity, and is left out of the shares of the heat and of the medians.", "The grains' walls are taken to scatter every phonon. The values by axis within one grain have the bulk crystal's tunnelling.", "An element's sites are numbered in the order in which the structure lists them.", "The heat capacity and the diffusivity too are the vibrations' alone.", "Wavevectors q are in the reciprocal axes of the conventional cell. After ≡ comes the shortest equivalent one.", "The remaining notes are on the crystal's structure and ground state.", "r²SCAN can choose the wrong magnetic order, or give one to a crystal that really has none."], "caution": "Some of these results are doubtful; see the notes after them.", "values": {"conductivity_W_per_m_K": 1.9, "conductivity_by_axis_W_per_m_K": {"a": 2.5, "b": 1.7, "c": 1.5}, "isotopically_pure_conductivity_W_per_m_K": 1.9, "conductivity_in_100_nm_grains_W_per_m_K": 1.7, "conductivity_by_axis_within_one_100_nm_grain_W_per_m_K": {"a": 2.2, "b": 1.5, "c": 1.3}, "frequency_below_which_heat_is_carried_in_100_nm_grains_cm-1": {"50%": 61, "90%": 366}, "percent_of_heat_by_the_lowest_three_branches_in_100_nm_grains": 60, "lattice_thermal_diffusivity_mm2_per_s": 0.61, "isochoric_heat_capacity_MJ_per_m3_K": 3.16, "heat_carriers": {"median_free_path_nm": 13, "median_speed_km_per_s": 2.7, "median_lifetime_ps": 4.5, "percent_of_heat_capacity_that_carries_half_the_heat": 0.38}, "frequency_below_which_heat_is_carried_cm-1": {"50%": 50, "90%": 264}, "percent_of_heat_by_frequency_cm-1": {"0 to 100": 74, "100 to 200": 12, "200 to 300": 5, "300 to 400": 2, "400 to 500": 2, "500 to 600": 1, "over 600": 4}, "percent_of_heat_by_branch": {"1": 25, "2": 26, "3": 17, "4": 3, "5": 1, "6": 1, "7 to 66": 28}, "modes_that_carry_the_most_heat": [{"branch": 1, "at": "q = (1/5, 0, 0)", "equivalent_wavevectors": 2, "frequency_cm-1": 27, "speed_km_per_s": 2.8, "lifetime_ps": 37, "percent_of_heat": 6.2}, {"branch": 1, "at": "q = (0, 0, 1/5)", "equivalent_wavevectors": 2, "frequency_cm-1": 26, "speed_km_per_s": 2.8, "lifetime_ps": 35, "percent_of_heat": 5.6}, {"branch": 3, "at": "q = (1/5, 0, 0)", "equivalent_wavevectors": 2, "frequency_cm-1": 52, "speed_km_per_s": 5.1, "lifetime_ps": 7.5, "percent_of_heat": 4.2}, {"branch": 2, "at": "q = (0, 1/5, 1/5)", "equivalent_wavevectors": 4, "frequency_cm-1": 34, "speed_km_per_s": 2.8, "lifetime_ps": 15, "percent_of_heat": 3.9}, {"branch": 2, "at": "q = (1/5, 1/5, 0)", "equivalent_wavevectors": 4, "frequency_cm-1": 35, "speed_km_per_s": 2.8, "lifetime_ps": 14, "percent_of_heat": 3.8}, {"branch": 2, "at": "q = (0, 1/5, 0)", "equivalent_wavevectors": 2, "frequency_cm-1": 22, "speed_km_per_s": 3.4, "lifetime_ps": 25, "percent_of_heat": 3.7}, {"branch": 3, "at": "q = (0, 1/5, 0)", "equivalent_wavevectors": 2, "frequency_cm-1": 37, "speed_km_per_s": 5.4, "lifetime_ps": 8.2, "percent_of_heat": 3.1}, {"branch": 1, "at": "q = (1/5, 1/5, 0)", "equivalent_wavevectors": 4, "frequency_cm-1": 32, "speed_km_per_s": 2.6, "lifetime_ps": 12, "percent_of_heat": 2.8}], "heat_capacity_weighted_anharmonic_linewidth_percent_of_frequency": 7.2, "cubic_forces_at_classical_thermal_displacements_percent_of_harmonic": 21, "four_phonon_percent_of_heat_carrying_phonons_scattering": 15, "tunnelling_percent_of_conductivity": 37}, "structure": {"cell": {"a": 7.199, "b": 10.224, "c": 7.316}, "sites": [["Lu", "4c", 0.2469, 0, 0], ["Lu", "4d", 0, 0.2225, 0.3291], ["Lu", "4e", 0.5, 0.2314, 0.752], ["Ru", "4c", 0.2514, 0, 0.5438], ["O", "2a", 0, 0, 0.4568], ["O", "2b", 0.5, 0, 0.6416], ["O", "4d", 0, 0.1356, 0.0605], ["O", "4e", 0.5, 0.1334, 0.0199], ["O", "8f", 0.2132, 0.1288, 0.7417], ["O", "8f", 0.2904, 0.1333, 0.3675]], "relaxed_in": "r²SCAN", "starting_structure": "a guess, made by putting other elements into another crystal's structure, and relaxing or resizing it with learned potentials"}, "ground_state": {"method": "r²SCAN", "program": "dft", "energy_above_hull_meV_per_atom": 0, "magnetic_order": "antiferromagnetic"}, "notes_on_the_results": {"notes": ["The forces are those of the antiferromagnetic state that was calculated, at 0 K. Its spins then have less symmetry than the crystal, so the fit averages the force constants over their domains, and misses the harmonic forces by 0.2%. Heat that the spins carry is left out, and so is their scattering of phonons. That scattering would lower the lattice's part, above all where the spins are disordered. In our test at 300 K, MnF₂, MnO and MnTe, and NiO and Fe₂O₃ with a U, came out at 0.7 to 1.4 times their measured conductivities, but Cr₂O₃ at 3.4 times.", "The conductivity would be 11% higher without four-phonon scattering, and unchanged in the relaxation-time approximation.", "Our own correction for the longest sound waves, which phono3py's mesh samples poorly, gives 12% of the conductivity.", "Tunnelling isn't calculated again for the mean values without four-phonon scattering, with one isotope of each element and in grains, but is held at 0.72 W/(m K).", "By the fitted force constants, the lowest optical mode at Γ is 79 cm⁻¹, moving the atoms mostly along c, with 95% of its kinetic energy on Lu (93% on Lu1); and the lowest mode of the waves that double the cell, at the zone-boundary point q = (0, 0, 1) ≡ (0, 1, 0), is 28 cm⁻¹, with 51% of its kinetic energy on Lu (25% on Lu2 and 15% on Lu1) and 49% on O (34% on O6). Under 40 cm⁻¹ the fit can be off by tens of cm⁻¹, and can hide a weak instability.", "At 600 K its phonons are strongly damped. Heat then also shifts their frequencies, which is left out, and can change the value by a third or more.", "A separate calculation of its harmonic spectrum, by frozen waves, found no imaginary mode at its own wavevectors.", "The remaining notes are on the crystal's structure and ground state.", "The crystal's relaxation began in space group Cmcm with 22 atoms in the primitive cell, and didn't keep that symmetry.", "The pattern of the opposed spins is in doubt, since the order that was lowest in rougher runs seems to lack a change of structure by which the ground state gained.", "Without a U, the gap in r²SCAN of a compound with moments on an open d shell can be several times too narrow.", "The ground state leaves out spin–orbit coupling, which is strong on Ru, and can change or remove the moments, and with them the order and any gap."]}, "run_times": {"this_property": ["Drawing of randomly displaced supercells: 3 s on 4 vCPUs (Intel Xeon).", "r²SCAN single point, 40 runs (spin-polarised): from 66 s (132 atoms, 4 k-points) to 10 min (220 atoms, 9 k-points) on 16 vCPUs, summing to 2.4 h.", "PBEsol+U single point, 2 runs (44 atoms, spin-polarised): 25 s (24 k-points) and 64 s (81 k-points) on 16 vCPUs (AMD EPYC).", "PBEsol+U relaxation (44 atoms, 24 k-points, spin-polarised, 6 steps): 64 s on 16 vCPUs (AMD EPYC).", "PBEsol+U single point with band energies, 2 runs (44 atoms, 81 k-points, spin-polarised): 2.5 min (bands at 58 k-points) and 3.5 min (bands at 70 k-points) on 16 vCPUs (AMD EPYC).", "PBEsol+U DFPT permittivity and Born charges with their ground state (44 atoms, 45 k-points, 96-point k-mesh for the field's response in a reduced basis, spin-polarised): 26 min on 32 vCPUs (AMD EPYC).", "phono3py and FourPhonon, phonon Boltzmann transport with three-phonon scattering and randomly sampled four-phonon processes, after a fit of force constants to given forces (22 atoms, 250 three-phonon q-points): 4.4 min on 16 vCPUs (AMD EPYC).", "Together these used 56 vCPU-hours."]}}